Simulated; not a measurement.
{"material": "amorphous SiO₂/largely crystalline HfO₂ with an oxide layer of 50% Ge and 50% Mo", "family": "dipole layers between amorphous silica and largely crystalline hafnia", "design": {"dopant": "Mo", "codopant": "Ge", "share": 50}, "added_cations_1e14_per_cm2": {"Ge": 3.63, "Mo": 3.63}, "method": "Learned potentials made this structure. NEP89 quenched the two films, and PET-MAD relaxed them, and then, with every mass set to 25 u, melted the middle of the stack at 5000 K, held it at 3200 K for 4.5 ps, cooled it to 1400 K in 9 ps and then to 100 K, and relaxed it. r²SCAN at 500 eV (PAW, Γ point, dipole correction) then relaxed it for up to 12 steps, towards 0.12 eV/Å. Atoms tagged 0 stayed where the potentials put them, and those tagged 2 moved as one body. The undoped stacks' and crystalline oxides' values were calculated beforehand in the DFT code, with the same PAW files. A threshold shift is the vacuum step of a blank, which is the same stack with a layer of HfO₂, less this stack's.", "check_against_measurements": "This method missed its check: for six elements, differences between mean shifts were 0.32 V off, where 0.25 was allowed and predicting no change gives 0.44. That supports a large change's direction, and not its size. The other quantities are unchecked. No measured shift was compared for Ge. No measured shift was compared for Mo.", "limits": "There is no silicon channel, gate metal or fixed charge, and the layer was put at the interface by hand. The potentials have no explicit long-range electrostatics. PET-MAD's energies favour large dipoles more than r²SCAN's do, so it probably exaggerates differences between layers. The slab's free faces can set its gap. The melt's height is fixed by an assumed volume for each oxide, which the added thickness mostly repeats.", "note": "This is one small glass. Its step scatters from glass to glass by 0.6 to 1.2 V, depending on the layer, so only the mean of many is a prediction. A state's shares are as the DFT code divides it among the atoms, and another division would give other shares.", "zero_of_the_shifts": "The blank only adds HfO₂ to HfO₂, which should shift nothing, yet its vacuum step lies 0.26 ± 0.05 V from that of the stack with no layer, for an unknown cause. So the zero of these shifts is unsure by about that much, and those from the blank were mostly more negative than the measured ones.", "threshold_shift_of_all_cells_V": {"mean": -0.362, "standard_error": 0.067, "cells": 127, "mean_from_the_stack_with_no_layer": -0.097}, "r2SCAN": {"vacuum_step_hafnia_less_silica_eV": -0.162, "slab_gap_eV": 2.631, "highest_filled_state_shares": {"Si": 0.0, "O": 0.94, "Hf": 0.06, "Mo": 0.0, "Ge": 0.0}, "lowest_empty_state_shares": {"Si": 0.0, "O": 0.37, "Hf": 0.04, "Mo": 0.58, "Ge": 0.0}, "threshold_shift_V": -0.234, "largest_force_left_eV_per_angstrom": 0.093, "dopants": {"Ge": {"effective_coordination_number": 3.99, "oxygen_bond_angstrom": 1.742, "share_of_its_oxygens_on_Si": 0.36, "share_of_its_oxygens_on_Hf": 0.36}, "Mo": {"effective_coordination_number": 4.01, "oxygen_bond_angstrom": 1.789, "share_of_its_oxygens_on_Si": 0.12, "share_of_its_oxygens_on_Hf": 0.56}}, "Si_O_Si_bridges": 43, "oxygens_on_one_Si": 10, "O_O_bonds": 0}, "structure_from_the_learned_potentials": {"cell_angstrom": [10.5, 10.5, 31.0], "elements": "Si O O Si Si Si Si O O Si Si O Si O O O O O O Si O O Si O O O O Si O Si O Si O O O O O O Si O O O Si O Si O Si Si O Si O Si Si O O Si O O O O O O O Si O Si O O O O O O O O O O Hf O O O O O O Hf Hf O Hf Hf Hf Hf O Hf O O Hf Hf Hf O O O O O O Hf Hf O O O O O O O Hf O O Hf O O O O O Hf O Hf O O O O O O O Hf O Hf O Hf Hf O O O Hf O Hf Hf Mo Mo O O O O Ge O O O Mo O O O O O O Ge O O O Ge Mo O O O Ge O", "tags": "1110011111001010100011011001101010001010101110000111001010011011011101011112112112111111121112112111212211211121221112212111221212211211211122111111111111111111111111111111", "positions_angstrom": [[1.845, 0.194, 13.39], [4.921, 4.607, 10.811], [3.074, 8.146, 11.442], [3.596, 3.694, 6.618], [5.059, 10.08, 8.438], [8.883, 4.601, 11.684], [2.054, 5.406, 13.763], [7.605, 1.242, 13.341], [1.126, 10.247, 16.617], [1.706, 7.289, 11.484], [6.963, 6.134, 8.206], [6.933, 4.547, 8.496], [9.834, 9.382, 10.927], [4.485, 0.013, 5.228], [8.692, 4.305, 13.263], [4.47, 0.942, 7.742], [4.777, 10.0, 12.327], [0.477, 1.61, 7.885], [4.698, 9.013, 7.29], [1.615, 8.083, 7.077], [3.183, 10.436, 14.346], [10.193, 5.832, 9.322], [4.222, 6.594, 6.571], [10.464, 4.363, 11.37], [8.016, 3.605, 10.756], [10.227, 4.294, 7.227], [6.672, 10.283, 8.605], [3.585, 9.678, 11.273], [5.735, 10.487, 14.733], [5.058, 1.201, 6.225], [9.123, 10.131, 15.144], [3.952, 9.093, 5.827], [10.06, 10.427, 9.723], [4.401, 7.62, 5.29], [2.312, 8.982, 5.868], [0.42, 6.954, 7.005], [1.352, 6.597, 12.91], [8.428, 6.353, 7.503], [4.464, 3.43, 9.694], [5.656, 6.439, 7.313], [0.494, 8.255, 11.018], [4.059, 3.789, 8.166], [4.595, 9.752, 13.932], [3.439, 2.788, 10.837], [7.218, 3.235, 9.403], [4.502, 2.638, 5.774], [7.608, 0.792, 7.706], [0.862, 3.185, 7.702], [8.03, 2.126, 8.577], [7.501, 7.337, 10.866], [9.702, 10.26, 12.292], [0.799, 4.933, 10.102], [9.959, 5.845, 7.744], [2.048, 3.235, 6.602], [8.408, 8.652, 10.751], [10.395, 0.1, 8.139], [6.845, 7.108, 9.437], [1.39, 3.783, 9.129], [3.802, 5.15, 5.97], [4.202, 9.878, 9.798], [7.67, 8.664, 13.659], [8.996, 0.065, 7.277], [1.039, 4.243, 14.223], [4.155, 3.74, 12.023], [0.916, 9.347, 7.878], [0.932, 2.785, 14.932], [5.797, 2.504, 9.652], [6.162, 7.486, 11.753], [6.688, 1.162, 6.39], [1.935, 6.003, 10.504], [2.917, 7.122, 7.486], [1.176, 1.603, 13.811], [9.308, 5.084, 20.901], [1.433, 3.62, 21.106], [9.91, 9.9, 20.952], [6.845, 0.352, 25.772], [8.514, 3.061, 16.864], [6.414, 9.559, 17.094], [8.775, 6.128, 24.132], [4.158, 4.622, 16.234], [4.823, 1.869, 16.384], [10.039, 4.088, 23.391], [3.132, 8.261, 16.348], [6.096, 1.91, 14.441], [8.607, 8.885, 19.972], [4.012, 5.395, 20.872], [4.928, 3.787, 19.773], [6.059, 6.539, 20.724], [0.331, 2.448, 22.529], [5.372, 5.928, 24.642], [9.31, 7.609, 21.945], [5.672, 2.456, 22.841], [9.824, 7.252, 18.838], [3.685, 9.52, 24.6], [5.911, 10.293, 21.001], [10.439, 6.036, 22.77], [7.711, 7.706, 23.426], [4.178, 2.805, 21.432], [4.024, 0.006, 21.816], [3.5, 3.246, 18.508], [6.757, 4.93, 25.616], [5.484, 6.838, 16.632], [0.477, 7.629, 23.896], [5.605, 9.971, 24.582], [3.035, 7.282, 20.228], [7.036, 8.608, 21.548], [7.519, 2.795, 23.682], [6.206, 6.392, 22.79], [6.573, 1.83, 21.039], [4.878, 8.023, 20.124], [2.097, 2.591, 23.517], [0.595, 4.5, 18.527], [2.849, 0.663, 23.344], [6.17, 7.999, 24.752], [9.138, 9.645, 18.0], [7.23, 6.152, 17.706], [9.318, 2.312, 18.526], [6.49, 0.384, 22.965], [4.731, 4.215, 23.619], [7.222, 10.319, 19.473], [3.618, 6.66, 25.144], [2.985, 4.203, 22.424], [6.614, 4.394, 20.976], [2.72, 0.145, 20.08], [8.653, 9.386, 24.043], [9.997, 0.92, 23.487], [0.31, 7.704, 16.144], [9.009, 2.515, 25.721], [1.053, 9.353, 13.902], [1.945, 5.754, 23.109], [4.565, 1.406, 24.168], [0.598, 2.609, 19.454], [2.131, 8.887, 19.588], [8.287, 1.044, 24.602], [8.453, 5.202, 16.15], [10.286, 9.412, 22.838], [8.411, 4.171, 24.817], [3.142, 7.852, 22.092], [1.596, 0.926, 21.597], [9.617, 2.358, 20.934], [2.568, 7.787, 23.9], [1.563, 9.718, 23.648], [5.971, 0.887, 17.872], [7.937, 3.132, 20.1], [1.458, 8.87, 15.714], [8.151, 9.483, 16.583], [5.676, 5.47, 18.848], [6.981, 3.482, 15.301], [4.63, 0.423, 19.319], [6.482, 2.754, 18.606], [8.45, 10.25, 13.5], [2.625, 6.201, 15.05], [1.731, 1.242, 18.808], [1.074, 6.356, 20.666], [3.764, 6.463, 16.561], [2.072, 2.65, 16.077], [7.551, 1.264, 16.558], [9.996, 2.709, 15.653], [8.043, 7.733, 16.468], [5.013, 2.855, 13.082], [2.313, 0.094, 11.823], [3.585, 3.062, 16.789], [8.337, 4.642, 18.542], [3.21, 4.711, 12.879], [8.406, 6.125, 11.435], [7.746, 4.908, 14.579], [10.296, 5.735, 19.553], [7.458, 7.193, 19.389], [3.064, 6.334, 18.158], [4.783, 8.143, 14.142], [6.299, 7.603, 13.462], [6.506, 6.012, 14.111]]}, "structure_after_r2SCAN": {"cell_angstrom": [10.5, 10.5, 31.0], "elements": "Si O O Si Si Si Si O O Si Si O Si O O O O O O Si O O Si O O O O Si O Si O Si O O O O O O Si O O O Si O Si O Si Si O Si O Si Si O O Si O O O O O O O Si O Si O O O O O O O O O O Hf O O O O O O Hf Hf O Hf Hf Hf Hf O Hf O O Hf Hf Hf O O O O O O Hf Hf O O O O O O O Hf O O Hf O O O O O Hf O Hf O O O O O O O Hf O Hf O Hf Hf O O O Hf O Hf Hf Mo Mo O O O O Ge O O O Mo O O O O O O Ge O O O Ge Mo O O O Ge O", "tags": "1110011111001010100011011001101010001010101110000111001010011011011101011112112112111111121112112111212211211121221112212111221212211211211122111111111111111111111111111111", "positions_angstrom": [[2.066, 0.324, 13.471], [5.071, 4.764, 10.724], [3.175, 8.19, 11.476], [3.596, 3.694, 6.618], [5.059, 10.08, 8.438], [8.944, 4.62, 11.686], [2.362, 5.657, 13.868], [7.838, 1.395, 13.359], [1.45, 10.468, 16.651], [1.804, 7.332, 11.506], [6.963, 6.134, 8.206], [6.933, 4.547, 8.496], [9.919, 9.401, 10.94], [4.485, 0.013, 5.228], [8.801, 4.37, 13.278], [4.47, 0.942, 7.742], [4.937, 10.044, 12.338], [0.477, 1.61, 7.885], [4.698, 9.013, 7.29], [1.615, 8.083, 7.077], [3.422, 10.566, 14.396], [10.241, 5.85, 9.315], [4.222, 6.594, 6.571], [10.52, 4.381, 11.369], [8.06, 3.625, 10.759], [10.227, 4.294, 7.227], [6.672, 10.283, 8.605], [3.706, 9.715, 11.327], [5.958, 10.721, 14.714], [5.058, 1.201, 6.225], [9.378, 10.313, 15.158], [3.952, 9.093, 5.827], [10.098, 10.446, 9.725], [4.401, 7.62, 5.29], [2.312, 8.982, 5.868], [0.42, 6.954, 7.005], [1.498, 6.701, 12.964], [8.428, 6.353, 7.503], [4.509, 3.539, 9.709], [5.656, 6.439, 7.313], [0.599, 8.294, 11.017], [4.059, 3.789, 8.166], [4.836, 9.902, 13.964], [3.492, 3.053, 10.934], [7.236, 3.244, 9.419], [4.502, 2.638, 5.774], [7.608, 0.792, 7.706], [0.862, 3.185, 7.702], [8.03, 2.126, 8.577], [7.574, 7.358, 10.866], [9.842, 10.287, 12.298], [0.848, 4.958, 10.106], [9.959, 5.845, 7.744], [2.048, 3.235, 6.602], [8.504, 8.656, 10.744], [10.395, 0.1, 8.139], [6.877, 7.103, 9.455], [1.39, 3.783, 9.129], [3.802, 5.15, 5.97], [4.248, 9.899, 9.821], [7.881, 8.788, 13.714], [8.996, 0.065, 7.277], [1.466, 4.389, 14.298], [4.338, 4.015, 12.027], [0.916, 9.347, 7.878], [1.314, 2.953, 15.033], [5.798, 2.544, 9.692], [6.299, 7.566, 11.83], [6.688, 1.162, 6.39], [1.985, 6.026, 10.53], [2.917, 7.122, 7.486], [1.453, 1.752, 13.911], [9.743, 5.399, 21.035], [1.942, 3.918, 21.232], [10.332, 10.222, 21.089], [7.349, 0.663, 25.901], [8.907, 3.294, 16.996], [6.764, 9.842, 17.164], [9.279, 6.44, 24.261], [4.413, 4.885, 16.23], [5.238, 2.123, 16.45], [10.543, 4.399, 23.52], [3.486, 8.52, 16.477], [6.311, 2.136, 14.384], [9.086, 9.182, 20.067], [4.488, 5.681, 20.986], [5.394, 4.076, 19.871], [6.547, 6.834, 20.858], [0.828, 2.762, 22.663], [5.876, 6.24, 24.771], [9.804, 7.92, 22.087], [6.176, 2.776, 22.966], [10.343, 7.612, 19.007], [4.189, 9.831, 24.729], [6.41, 10.603, 21.134], [10.941, 6.35, 22.912], [8.215, 8.018, 23.555], [4.681, 3.11, 21.561], [4.523, 0.306, 21.944], [3.979, 3.526, 18.57], [7.261, 5.241, 25.745], [5.847, 7.058, 16.72], [0.981, 7.94, 24.025], [6.109, 10.282, 24.711], [3.512, 7.561, 20.361], [7.502, 8.9, 21.673], [8.023, 3.106, 23.811], [6.72, 6.687, 22.918], [7.094, 2.137, 21.161], [5.348, 8.277, 20.209], [2.601, 2.903, 23.646], [1.075, 4.856, 18.665], [3.353, 0.974, 23.474], [6.674, 8.31, 24.881], [9.574, 9.911, 18.086], [7.645, 6.435, 17.821], [9.809, 2.659, 18.642], [6.994, 0.695, 23.094], [5.235, 4.526, 23.748], [7.656, 10.588, 19.568], [4.122, 6.971, 25.273], [3.489, 4.512, 22.567], [7.071, 4.685, 21.075], [3.192, 0.443, 20.226], [9.157, 9.697, 24.172], [10.501, 1.231, 23.616], [0.655, 7.915, 16.334], [9.513, 2.827, 25.85], [1.279, 9.496, 14.006], [2.449, 6.066, 23.238], [5.069, 1.717, 24.297], [1.092, 2.953, 19.57], [2.613, 9.178, 19.742], [8.791, 1.355, 24.732], [8.696, 5.383, 16.186], [10.787, 9.73, 22.966], [8.915, 4.482, 24.946], [3.674, 8.14, 22.224], [2.079, 1.215, 21.747], [10.123, 2.69, 21.056], [3.072, 8.098, 24.029], [2.067, 10.03, 23.777], [6.392, 1.164, 17.985], [8.435, 3.444, 20.218], [1.782, 9.051, 15.811], [8.52, 9.772, 16.709], [6.13, 5.751, 18.958], [7.297, 3.554, 15.373], [5.092, 0.75, 19.469], [6.969, 3.038, 18.701], [8.641, 10.376, 13.546], [2.874, 6.544, 15.116], [2.197, 1.545, 18.958], [1.542, 6.653, 20.824], [4.122, 6.737, 16.642], [2.49, 2.781, 16.143], [8.055, 1.448, 16.789], [10.386, 2.954, 15.775], [8.417, 8.01, 16.609], [5.235, 3.102, 13.042], [2.485, 0.181, 11.896], [3.978, 3.307, 16.851], [8.818, 4.975, 18.641], [3.567, 5.084, 12.936], [8.472, 6.14, 11.422], [7.965, 5.018, 14.647], [10.746, 6.062, 19.704], [7.928, 7.479, 19.503], [3.506, 6.585, 18.268], [5.051, 8.311, 14.252], [6.525, 7.718, 13.531], [6.73, 6.126, 14.181]]}, "run_times": ["melt and quench of 2 cells with the learned potential PET-MAD, 64 runs (172 atoms): 2,213 to 8,244 s each on 4 vCPUs (AMD EPYC, Intel Xeon).", "r²SCAN relaxation, 128 runs (172 atoms): 115 to 1,035 s each on 16 vCPUs (AMD EPYC, Intel Xeon).", "HSE06 single point, 4 runs (172 atoms): 483 to 725 s each on 16 vCPUs (AMD EPYC, Intel Xeon)."]}